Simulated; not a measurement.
{"formula": "YbIn3", "space_group": "Pm-3m", "property": "relaxed structure and ground state", "method": {"name": "RPBE", "program": "dft", "in_general": "The crystal is relaxed with density functional theory in a plane-wave PAW code, using RPBE, a GGA functional, with spin. DFT starts from a learned potential's guess (PET-MAD or PET-OMat) where that lies near the starting structure, and from the starting structure too where the guess goes far. A few collinear magnetic orders are tried wherever a moment survives, and the relaxation keeps the starting symmetry unless such an order lowers it. All this is at 0 K, for perfectly ordered crystals, without zero-point energy, spin–orbit coupling, a Hubbard U or long-range dispersion forces."}, "notes": ["Yb's 4f electrons are in the valence. Functionals often place such levels poorly, and we haven't tested RPBE on them."], "values": {"volume_Å3_per_atom": 26.71, "density_g_per_cm3": 8.04, "formation_energy_eV_per_atom": -0.324, "band_gap_eV": 0.0, "magnetic_order": "none"}, "structure": {"cell": {"a": 4.745}, "sites": [["Yb", "1a", 0, 0, 0], ["In", "3c", 0, 0.5, 0.5]], "relaxed_in": "RPBE", "starting_structure": "a measured one from the Crystallography Open Database", "before_relaxation": {"space_group": "Pm-3m", "cell": {"a": 4.611}, "sites": [["Yb", "1a", 0, 0, 0], ["In", "3c", 0, 0.5, 0.5]]}}, "measured": ["Measured at an unlisted temperature: a = 4.611 Å (Buschow et al., Journal of Chemical Physics 50, 137, 1969; COD 1537967). The relaxed volume is 9.0% larger."], "notes_on_the_results": {"notes": ["Relaxed YbIn₃: space group Pm-3m, 4 atoms in the primitive cell, 26.71 Å³ per atom, 8.04 g/cm³", "Neighbours: Yb has 12 In at 3.36 Å [cuboctahedron]. In has 4 Yb at 3.36 Å and 8 In at 3.36 Å [cuboctahedron].", "Formation energy: −0.324 eV per atom, from fcc Yb (space group Fm-3m) and tetragonal In (space group I4/mmm).", "Magnetism: no moments. No lower state came from starting with parallel or opposed spins.", "Band gap (RPBE): none, so it is a metal. The density of states at the Fermi level, averaged over about 0.1 eV, is 0.54 per eV per atom."]}, "run_times": {"this_calculation": ["RPBE single point, 8 runs: from 1 s (4 atoms, 500 k-points, light settings) to 27 s (8 atoms, 250 k-points, spin-polarised, light settings) on 4 vCPUs, summing to 72 s.", "RPBE relaxation, 2 runs (4 atoms, 3 steps): 4 s (500 k-points) and 11 s (2,048 k-points) on 4 vCPUs (AMD EPYC).", "RPBE single point with band energies (4 atoms, 500 k-points, bands at 85 k-points): 4 s on 4 vCPUs (AMD EPYC).", "Together these used 6.1 vCPU-minutes."]}}